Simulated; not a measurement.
{"formula": "ZrSnSi2O7", "space_group": "C2", "property": "elastic stiffness", "method": {"name": "r²SCAN, from the stresses under strains of about 1% with the atoms relaxed, at 0 K", "program": "dft", "known_error": "In our tests of r²SCAN on semiconductors and insulators without moments, the bulk modulus was typically 6% from the measured one (167 crystals), and the shear modulus 4%, mostly too high (57)."}, "notes": ["The constants are the independent ones, in Voigt's notation, with x along a and y in the plane of a and b.", "The first three moduli are a polycrystal's, as Hill's means of Reuss's and Voigt's bounds, and they give the sound speeds and the Debye temperature. The hydrostatic bulk modulus is a single crystal's, in the limit of zero pressure. The minimum conductivity is Cahill's estimate of what vibrations alone would carry in the same solid fully disordered, at high temperature, and isn't the crystal's.", "An elastically stable crystal can still have unstable vibrations.", "The values leave out spin–orbit coupling.", "The remaining notes are on the crystal's structure and ground state.", "The gap in r²SCAN is typically 20 to 30% too narrow, by our tests."], "structure": {"cell": {"a": 7.02, "b": 8.729, "c": 4.664, "beta": 100.35}, "sites": [["Zr", "2a", 0, 0, 0], ["Sn", "2a", 0, 0.3923, 0], ["Si", "4c", 0.2116, 0.6828, 0.4285], ["O", "2b", 0, 0.6304, 0.5], ["O", "4c", 0.1375, 0.1949, 0.2633], ["O", "4c", 0.1836, 0.8407, 0.2375], ["O", "4c", 0.2082, 0.0462, 0.7556]], "relaxed_in": "r²SCAN", "starting_structure": "a calculated one from the Open Quantum Materials Database"}, "values": {"bulk_modulus_GPa": 122, "shear_modulus_GPa": 59.6, "young_modulus_GPa": 154, "poisson_ratio": 0.29, "elastically_stable": true, "elastic_constants_GPa": {"C11": 280, "C12": 63.6, "C13": 95.8, "C22": 149, "C23": 101, "C33": 197, "C44": 75.8, "C55": 87.0, "C66": 50.2, "C15": -9.2, "C25": 27.1, "C35": 14.6, "C46": 27.5}, "density_g_per_cm3": 4.47, "hydrostatic_bulk_modulus_GPa": 116, "bulk_modulus_bounds_GPa": [116, 127], "shear_modulus_bounds_GPa": [52.2, 67.0], "universal_anisotropy_index": 1.5, "bulk_over_shear_modulus": 2.05, "young_moduli_along_x_y_z_GPa": [227, 91.0, 118], "linear_compressibilities_along_x_y_z_per_TPa": [1.77, 5.12, 1.72], "longitudinal_sound_speed_km_per_s": 6.71, "transverse_sound_speed_km_per_s": 3.65, "mean_sound_speed_km_per_s": 4.07, "debye_temperature_K": 519, "minimum_lattice_thermal_conductivity_W_per_m_K": 1.4}, "ground_state": {"method": "r²SCAN", "program": "dft", "energy_above_hull_meV_per_atom": 100, "magnetic_order": "none"}, "run_times": {"this_property": ["r²SCAN relaxation in a fixed cell for the elastic constants, 9 runs (11 atoms, 144 k-points): from 7 s (2 steps) to 34 s (5 steps) on 16 vCPUs, summing to 2.8 min."]}}